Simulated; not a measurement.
{"formula": "BaMg2Ir2", "space_group": "I4/mmm", "property": "Mössbauer parameters", "of": {"nucleus": "193Ir"}, "method": {"name": "r²SCAN", "program": "dft", "known_error": "These runs use's own PAW data, which differ from the ground state's."}, "notes": ["Spin–orbit coupling is left out, which can move the gradients at and beside Ir. In our tests it moved some heavy elements' by next to nothing, and Bi's in Bi₂Se₃ by over half."], "structure": {"cell": {"a": 4.478, "c": 11.041}, "sites": [["Ba", "2a", 0, 0, 0], ["Mg", "4d", 0, 0.5, 0.25], ["Ir", "4e", 0, 0, 0.3893]], "relaxed_in": "r²SCAN", "starting_structure": "a calculated one from the Open Quantum Materials Database"}, "values": {"sites": {"Ir": {"isomer_shift_mm_per_s": 2.0, "quadrupole_splitting_mm_per_s": 1.27, "Vzz_1e21_V_per_m2": 8.21, "asymmetry": 0, "Vzz_axis": "along c (towards a neighbouring Ir)"}}}, "ground_state": {"method": "r²SCAN", "program": "dft", "energy_above_hull_meV_per_atom": 72, "magnetic_order": "none"}, "notes_on_the_results": {"notes": ["The parameters are for atoms at rest. Velocities are for the γ ray of 73 keV. The splitting has the sign of eQVzz, for the ground level's tabulated quadrupole moment Q of +751 mb (Stone, IAEA, INDC(NDS)-0833, 2021).", "By Löwdin's projections in the DFT code, Ir's d orbitals hold 8.46 electrons, and dxy + dx²−y² − (dxz + dyz)/2 − dz² is +0.37, with z along the axis of Vzz. These counts move charge from anions to cations, so they compare only between sites with like neighbours, and to about 0.03 electron. A positive imbalance makes Vzz more positive, but uneven p orbitals, which aren't counted, often outweigh it.", "The isomer shift is against Ir metal, from the density at the nucleus by a straight line that is fitted to the measured shifts of 7 sites. So few sites make the known error itself unsure, and five of them are complex ions, which we calculated in salts of our own choice.", "The remaining notes are on the crystal's structure and ground state.", "Spin–orbit coupling takes the ground state's density of states at the Fermi level from 0.16 to 0.20 per eV per atom."]}, "run_times": {"this_property": ["r²SCAN single point with electric field gradients (5 atoms, 3,888 k-points): 39 s on 4 vCPUs (Intel Xeon).", "r²SCAN single point with electric field gradients on a coarser k-mesh as a check (5 atoms, 1,600 k-points): 14 s on 4 vCPUs (Intel Xeon).", "r²SCAN single point (5 atoms, 864 k-points): 12 s on 4 vCPUs (AMD EPYC).", "Together these used 4.3 vCPU-minutes."]}}